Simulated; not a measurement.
{"formula": "Rb2YNpSe4", "space_group": "P2/m", "property": "effective masses", "method": {"name": "r²SCAN+rVV10 without spin–orbit coupling or phonons, as the bare bands' conductivity masses, averaged over each edge's carriers at 300 K", "program": "The DFT code and BoltzTraP2 26.3.1", "known_error": "We have no test on magnets or on f bands, whose masses depend strongly on the functional."}, "notes": ["A carrier's mass is the harmonic mean over directions.", "The distance to the next band is the least at one k-point, among the states within 0.1 eV of the edge.", "A density-of-states mass is that of one band with both spins which would hold as many carriers.", "The moments are held in their order, which a real crystal may have lost at 300 K. Another order, even of nearly the same energy, can halve or double a heavy mass.", "In reality an actinide's 5f bands are much changed by spin–orbit coupling and by correlation, which are left out, so the figures for any edge that is made of them are only a rough guide.", "The remaining notes are on the crystal's structure and ground state.", "A partly filled 5f shell has several states in r²SCAN, and a calculation can end in one that is up to 0.1 eV per atom above the lowest, with another gap and another ranking of the magnetic orders.", "The ground state's moments on neptunium are the spins alone, without the orbital moments that spin–orbit coupling brings. The real moments on neptunium, and their order, may be quite different, or they may vanish.", "r²SCAN puts the filled 5f levels of neptunium too high and the empty ones too low, so the real gap may be much wider than r²SCAN's.", "The ground state's two gaps alone don't show whether spin–orbit coupling has inverted the bands.", "With spin–orbit coupling a gap in r²SCAN+rVV10 is usually too narrow, unless the bands are inverted, so it needn't be nearer the real one than the gap without.", "r²SCAN+rVV10 can choose the wrong magnetic order, or give one to a crystal that really has none."], "caution": "Some of these results are doubtful; see the notes after them.", "values": {"electron_mass_mₑ": 0.5, "electron_masses_by_direction_mₑ": {"along b": 0.36, "at 7° from a": 0.55, "at 7° from the normal to the ab plane": 0.74}, "electron_density_of_states_mass_mₑ": 0.73, "effective_density_of_conduction_states_at_300_K_per_cm3": 1.6e+19, "conduction_bottom_at": "Γ", "distance_to_the_next_conduction_band_of_its_spin_eV": 0.0, "distance_to_the_conduction_bottom_of_the_other_spin_eV": 0.22, "hole_mass_mₑ": 0.91, "hole_masses_by_direction_mₑ": {"along b": 0.32, "at 18° from the normal to the bc plane": 9.8, "at 18° from c": 30}, "hole_density_of_states_mass_mₑ": 1.6, "effective_density_of_valence_states_at_300_K_per_cm3": 5.3e+19, "valence_top_at": "Γ", "distance_to_the_next_valence_band_of_its_spin_eV": 0.16, "distance_to_the_valence_top_of_the_other_spin_eV": 1.64}, "structure": {"cell": {"a": 7.388, "b": 4.264, "c": 8.277, "beta": 107.35}, "sites": [["Rb", "1a", 0, 0, 0], ["Rb", "1e", 0.5, 0.5, 0], ["Y", "1f", 0, 0.5, 0.5], ["Np", "1g", 0.5, 0, 0.5], ["Se", "2m", 0.2272, 0, 0.6989], ["Se", "2n", 0.2605, 0.5, 0.2992]], "relaxed_in": "r²SCAN+rVV10", "starting_structure": "a calculated one from the Alexandria database"}, "ground_state": {"method": "r²SCAN+rVV10", "program": "dft", "energy_above_hull_meV_per_atom": 3, "magnetic_order": "ferromagnetic", "kind_of_order_is_decided_in_this_method": false}, "notes_on_the_results": {"notes": ["Spin–orbit coupling, which is left out, takes much of r²SCAN+rVV10's gap, so the real masses may be far from these, and even several times lighter.", "The gap of these bands, 0.73 eV, is well under HSE06's, 1.60, so their edges may be other states than the real ones, or have other shapes.", "The remaining notes are on the crystal's structure and ground state.", "The magnetic order is undecided, since the lowest states are too close to rank with confidence.", "The gap depends on the order: in r²SCAN+rVV10 and on the same k-points, another state, with opposed spins and no net moment, has a gap that is 0.36 eV wider."]}, "run_times": {"this_property": ["r²SCAN+rVV10 single point with band energies, 6 runs (8 atoms, 240 k-points, spin-polarised): from 84 s to 3.5 min (both of those: bands at 320 k-points) on 16 vCPUs, summing to 14 min.", "BoltzTraP2, band interpolation and Boltzmann transport (8 atoms, 6 bands, 690 irreducible k-points): 29 s on 4 vCPUs (AMD EPYC).", "Together these used 3.9 vCPU-hours."]}}